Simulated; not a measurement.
{"formula": "LaYV2O8", "space_group": "I-4m2", "property": "surface energy and band edges", "of": {"face": "(1 0 1)", "terminations": ["Y, with 2 O at 0.41 Å beneath it as cut", "La, with 2 O at 0.36 Å beneath it as cut"]}, "method": {"name": "r²SCAN on a slab, with HSE06 for the band edges that are marked so", "program": "dft", "known_error": "In our tests on ten faces, ionisation energies were on average 0.4 eV off in HSE06 and 0.8 in r²SCAN, and up to 1.1 and 1.7 too low (MgO), and seven faces' affinities 0.3 and 0.4 eV off on average, and up to 0.9 and 1.2; the surface energy is untested."}, "notes": ["The band edges are the crystal's own, and leave out the face's states in the gap, which either side may hold.", "The cut breaks 8.5 La–O (2.42 to 2.54 Å) and 8.5 Y–O (2.37 to 2.45 Å) bonds per nm², for the two new faces together.", "The slab's two sides differ, so its energy and stress are their means, and any pair of numbers is in the order of the terminations.", "The slab is bare and stoichiometric. A learned potential (PET-OMat) chose its cut and starting positions, from which r²SCAN relaxed it, with its middle held. A reconstruction may have been missed.", "The remaining notes are on the crystal's structure and ground state.", "In our tests on thirteen oxides of pentavalent V, the gap in r²SCAN was from 13% narrower than the measured one to 30% wider, and more often wider."], "structure": {"cell": {"a": 7.304, "c": 6.412}, "sites": [["La", "2a", 0, 0, 0], ["Y", "2c", 0, 0.5, 0.25], ["V", "2b", 0, 0, 0.5], ["V", "2d", 0, 0.5, 0.75], ["O", "8i", 0.1848, 0, 0.6645], ["O", "8i", 0.3242, 0, 0.0747]], "relaxed_in": "r²SCAN", "starting_structure": "a guess, made by putting other elements into another crystal's structure, and relaxing or resizing it with learned potentials", "slab": {"atoms": 60, "thickness_A": 24.1, "surface_cell": {"a": 6.08, "b": 6.08, "gamma": 106.2}}}, "values": {"mean_surface_energy_J_per_m2": 0.95, "ionisation_energy_eV": [6.27, 5.27], "electron_affinity_eV": [2.87, 1.88], "ionisation_energy_hse06_eV": [6.97, 5.94], "electron_affinity_hse06_eV": [2.43, 1.4], "filled_surface_states_above_valence_top_eV": 0.34, "mean_tensile_surface_stress_averaged_over_directions_N_per_m": 0.4, "outer_atoms_move_out_from_slab_middle_A": [{"Y": -0.43}, {"La": -0.2}]}, "ground_state": {"method": "r²SCAN", "program": "dft", "energy_above_hull_meV_per_atom": 18, "magnetic_order": "none"}, "run_times": {"this_property": ["The learned potential PET-OMat, first guess at the structure, which DFT may not use (12 atoms): 8 s on 4 vCPUs (Intel Xeon).", "The learned potential PET-OMat, screening and relaxations of candidate slabs, 3 runs (at most 128 atoms): from 2.2 min (1 face) to 14 min (13 faces) on 16 vCPUs (AMD EPYC), summing to 20 min.", "r²SCAN relaxation in a fixed cell, 6 runs (9 k-points, cell with vacuum): from 7 s (24 atoms, 6 steps) to 68 s (60 atoms, 5 steps) on 16 vCPUs, summing to 2.7 min.", "r²SCAN single point, 8 runs: from 12 s (12 atoms, 80 k-points) to 61 s (36 atoms, 12 k-points, cell with vacuum) on 4 vCPUs (Intel Xeon), summing to 3.8 min.", "r²SCAN single point, 6 runs (cell with vacuum): from 11 s (36 atoms, 16 k-points) to 37 s (60 atoms, 16 k-points) on 16 vCPUs, summing to 2.2 min.", "r²SCAN single point with band energies, 3 runs (cell with vacuum): from 30 s (60 atoms, 16 k-points, bands at 13 k-points) to 44 s (36 atoms, 16 k-points, bands at 20 k-points) on 16 vCPUs, summing to 1.8 min.", "r²SCAN single point with band energies, 2 runs (12 atoms, bands at 1 k-point): 6 s (3×3×3 k-mesh) and 8 s (45 k-points) on 4 vCPUs (Intel Xeon).", "HSE06 single point with band energies (12 atoms, 3×3×3 k-mesh, bands at 2 k-points): 7 s on 16 vCPUs (AMD EPYC).", "HSE06 single point, 3 runs (4 k-points, cell with vacuum): from 11 s (24 atoms) to 30 s (36 atoms) on 16 vCPUs, summing to 57 s.", "Together these used 7.7 vCPU-hours.", "These runs were for 3 cuts of its faces together."]}}